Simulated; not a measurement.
{"formula": "Sr2PdSb2", "space_group": "C2/m", "property": "surface energy and work function", "of": {"face": "(2 0 -1)", "termination": "Sb, with Sr at 0.26 Å beneath it as cut"}, "method": {"name": "r²SCAN+rVV10 on a slab", "program": "dft", "known_error": "In our r²SCAN tests, work functions were 0.2 eV too low on average and up to 0.7 (37 faces of 16 crystals), and five elements' mean surface energies within 21% of measurement; compounds' are untested."}, "notes": ["The surface stress is rough: in our test on one face of a metal, it went from 0.8 to 1.9 N/m with the mesh and the thickness.", "The cut breaks 12.0 Sr–Sb (3.39 to 3.51 Å), 4.0 Sr–Pd (3.41 Å), 4.0 Sr–Sr (4.15 Å) and 2.0 Sb–Sb (2.85 Å) bonds per nm², for the two new faces together.", "The slab is bare and stoichiometric. A learned potential (PET-OMat) chose its cut and starting positions, from which r²SCAN+rVV10 relaxed it. A reconstruction may have been missed, and no other thickness was tried.", "The values leave out spin–orbit coupling."], "structure": {"cell": {"a": 11.715, "b": 4.706, "c": 11.923, "beta": 117.06}, "sites": [["Sr", "4i", 0.0898, 0, 0.3993], ["Sr", "4i", 0.3003, 0, 0.8595], ["Pd", "4i", 0.4329, 0, 0.1868], ["Sb", "4i", 0.0388, 0, 0.9027], ["Sb", "4i", 0.3692, 0, 0.379]], "relaxed_in": "r²SCAN+rVV10", "starting_structure": "a calculated one from the Alexandria database", "slab": {"atoms": 30, "thickness_A": 17.6, "surface_cell": {"a": 4.71, "b": 10.88, "gamma": 77.5}}}, "values": {"surface_energy_J_per_m2": 0.57, "work_function_eV": 3.4, "tensile_surface_stress_averaged_over_directions_N_per_m": 1.1, "outer_atoms_move_out_from_slab_middle_A": {"Sb": 0.05}}, "ground_state": {"method": "r²SCAN+rVV10", "program": "dft", "energy_above_hull_meV_per_atom": 37, "magnetic_order": "none"}, "run_times": {"this_property": ["The learned potential PET-OMat, first guess at the structure, which DFT may not use (10 atoms): 8 s on 4 vCPUs (Intel Xeon).", "The learned potential PET-OMat, screening and relaxations of candidate slabs, 3 runs (at most 112 atoms): from 28 s (1 face) to 3.6 min (15 faces) on 16 vCPUs (AMD EPYC), summing to 4.7 min.", "r²SCAN+rVV10 relaxation in a fixed cell, 4 runs (cell with vacuum): from 21 s (10 atoms, 64 k-points, 4 steps) to 2.0 min (30 atoms, 32 k-points, 5 steps) on 16 vCPUs (Intel Xeon), summing to 4.9 min.", "r²SCAN+rVV10 single point, 7 runs: from 20 s (10 atoms, 144 k-points, cell with vacuum) to 2.6 min (50 atoms, 25 k-points, cell with vacuum) on 16 vCPUs (Intel Xeon), summing to 10 min.", "Together these used 5.3 vCPU-hours.", "These runs were for 4 cuts of its faces together."]}}